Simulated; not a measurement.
{"formula": "FeC6N6H4", "space_group": "P2_1/c", "property": "orbital make-up of the electronic states", "method": {"name": "r²SCAN+rVV10, with Löwdin's projections of the states", "program": "our DFT code", "known_error": "In our tests on 61 crystals, our DFT code and VASP agreed within 0.05 eV on a centre and 1 point on a share nine times in ten, but another choice of orbitals often changes a share by 10 to 60% of itself, and typically moves a centre by 0.1 eV, or by 0.3 for an early metal's d and 0.7 for a metal's p."}, "notes": ["Our DFT code projects the states on free atoms' orbitals, made orthogonal by Löwdin's method, and our own script averages over energy, so counts and shares are approximate.", "A shell's centre is the mean energy of the middle 80% of its filled states, over all its element's atoms, and its marks are the means around their 10% and 90% points. Its count includes its share of the bonds, so a formally empty shell has one too.", "Energies are from the valence-band top, and states are counted down to −12 eV. A shell may have gaps between its marks, so its centre is a mean and needn't be a level. Weight in a distant band can pull a mark far out, and the centre too.", "The shares of the highest filled and the lowest empty state are means over any states that are degenerate with them. Those within 0.3 eV can differ, since a flatter band nearby can outweigh that state.", "The rest of the states lies in shells that aren't named, such as most elements' outer s, or in no orbital, as between the atoms. Most metals' empty p shells aren't projected on, so their neighbours' counts and shares take in part of that weight.", "The remaining notes are on the crystal's structure and ground state.", "In a crystal of molecules, the gap in r²SCAN+rVV10 was typically 35 to 45% narrower than by G₀W₀ in our tests."], "caution": "Some of these results are doubtful; see the notes after them.", "values": {"filled_shells": {"Fe 3d": {"electrons_per_atom": 6.8, "centre_eV": -1.58, "lower_mark_eV": -5.2, "upper_mark_eV": -0.1}, "C 2p": {"electrons_per_atom": 2.4, "centre_eV": -4.0, "lower_mark_eV": -6.2, "upper_mark_eV": -2.4}, "N 2p": {"electrons_per_atom": 3.8, "centre_eV": -4.31, "lower_mark_eV": -10.4, "upper_mark_eV": -1.7}, "H 1s": {"electrons_per_atom": 0.5, "centre_eV": -10.16, "lower_mark_eV": -10.7, "upper_mark_eV": -6.1}}, "shares_within_0.3_eV_of_the_valence_band_top_percent": {"Fe 3d": 72, "N 2p": 26, "C 2p": 1, "the rest": 1}, "shares_within_0.3_eV_of_the_conduction_band_bottom_percent": {"C 2p": 32, "Fe 3d": 28, "N 2p": 16, "H 1s": 2, "the rest": 21}, "shares_of_the_highest_filled_state_percent": {"Fe 3d": 72, "N 2p": 26, "C 2p": 1, "the rest": 1}, "shares_of_the_lowest_empty_state_percent": {"Fe 3d": 37, "C 2p": 26, "N 2p": 9, "H 1s": 5, "the rest": 24}}, "structure": {"cell": {"a": 6.114, "b": 10.764, "c": 6.944, "beta": 104.78}, "sites": [["Fe", "2a", 0, 0, 0], ["C", "4e", 0.1419, 0.051, 0.8071], ["C", "4e", 0.1708, 0.645, 0.5338], ["C", "4e", 0.2266, 0.0741, 0.2026], ["N", "4e", 0.2291, 0.0809, 0.6848], ["N", "4e", 0.2811, 0.7339, 0.5558], ["N", "4e", 0.3642, 0.1165, 0.3345], ["H", "4e", 0.2908, 0.098, 0.5621], ["H", "4e", 0.4157, 0.7009, 0.094]], "relaxed_in": "r²SCAN+rVV10", "starting_structure": "a measured one from the Crystallography Open Database"}, "ground_state": {"method": "r²SCAN+rVV10", "program": "our DFT code", "energy_above_hull_meV_per_atom": 376, "magnetic_order": "none"}, "notes_on_the_results": {"notes": ["What a shell has below the lowest energy that is counted, as in the 2s bands of N, O and F, is left out, so its count can be short. That limit may run through a band here, so the marks and centres of N 2p and H 1s may depend on it.", "The remaining notes are on the crystal's structure and ground state.", "Its volume ends 5% smaller than in the measured structure from which it began. The calculation leaves out thermal and zero-point expansion."]}, "run_times": {"this_property": ["Our DFT code, r²SCAN+rVV10 single point with density of states (34 atoms, 60 k-points, 540-point k-mesh for the density of states): 64 s on 16 vCPUs (AMD EPYC)."]}}